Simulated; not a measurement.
{"material": "amorphous Ta₂O₅ on GaAs", "family": "amorphous insulators on silicon, germanium and other cubic channels", "design": {"channel": "GaAs", "host": "Ta", "guest": null, "share": 0.3, "nitrogen": 0}, "what": "one periodic stack of amorphous Ta₂O₅ and GaAs(001), with two interfaces", "formula": "Ga48Ta36As40O102", "method": "A stack is periodic, with two abrupt interfaces on GaAs(001), and has no native oxide, interlayer, hydrogen or fixed charge. Both of the channel's faces end in Ga. The insulator has just enough extra anions to take the electrons of the faces' cut bonds. The insulator was melted and quenched between the faces by the learned potential PET-MAD, with every mass set to 25 u, under restraints that keep the channel whole, its back bonds free of anions, the anions apart and the film unpolarised. Then r²SCAN relaxed it for up to about eight steps at one k-point, with the channel's inner planes held, and lined up the two sides by the potentials at their atoms. The insulator's edges are medians over 6 cells of the glass alone, which PET-MAD quenched and r²SCAN relaxed. They are from PBE0 with 1/ε∞ of exact exchange, in one snapshot of PET-MAD's zero-point and 300 K vibrations. The channel's edges are HSE06's at r²SCAN's lattice, with the valence edge raised as spin–orbit coupling raises r²SCAN's. The code is our DFT code, but for the channel's lattice and spin–orbit shift and the glass's ε∞, which are VASP's.", "check_against_measurements": {"summary": "This method failed its check, against internal photoemission from one group on 12 channels and photoemission from seven groups on silicon. Between channels, a change in the insulator's conduction edge over the channel's valence edge was 0.68 eV off (root mean square), where 0.5 was allowed and predicting no change gives 0.70. A change of insulator was 0.69 eV off for electrons, against 0.64, and 0.87 for holes, against 0.92. Without silica, both were about twice as far off as predicting no change. Against internal photoemission, the conduction edges of insulators other than silica lay 0.5 eV too low on silicon, on average, and 0.5 eV too high on germanium. Barriers for holes were 0.7 eV too high on average, and Al₂O₃'s and HfO₂'s on silicon 0.9 to 2.3 eV too high. Nine of the alloy channels weren't compared, SiGe among them. The channel's gap, which the barrier for electrons subtracts, is unchecked, as are the density, the permittivity and the bonds.", "properties": {}}, "caveats": ["The potential feels no long-range field, and it sets where the ions near the interface end up, and so the interface's dipole. Melting eight pairs again in r²SCAN moved their mean barriers by up to 0.7 eV, and the standard errors leave that out.", "A stack has a gap if r²SCAN gives it over 0.3 eV at its one k-point. The others are averaged in, and the mean is unsound if they are the majority.", "By our own rule, a cell is partly crystallised if its cations' strongest Bragg peak is over half a perfect crystal's. Glassy ones have 0.15 to 0.4 of it, and some lie between.", "The hybrid's gaps of these glasses can miss those of real films by about 2 eV either way. Silica's is 9.9 eV against a measured 8.9 (Afanas'ev and Stesmans, 2000)."], "this_stack": {"electron_barrier_ev": 1.169, "hole_barrier_ev": 3.278, "r2scan_gap_at_one_k_point_ev": 1.734}, "mean_of_all_stacks": {"electron_barrier_ev": 1.08, "hole_barrier_ev": 3.368, "percent_with_a_gap": 90.0}, "partly_crystallised": false, "strongest_bragg_peak_of_the_cations": 0.211, "mean_atom_of_the_channel_faces": {"bonds_to_insulator_anions": 2.188, "bonds_to_insulator_cations": 0.0, "bonds_along_the_face": 0.0, "share_with_under_four_bonds": 0.0}, "largest_force_left_ev_angstrom": 0.232, "quench_ps": 13.8, "structure_from_learned_potential": {"lattice_angstrom": [[11.336, 0.0, 0.0], [0.0, 11.336, 0.0], [0.0, 0.0, 32.713]], "sites_fractional": [["Ga", 0.9728, 0.0027, 0.433], ["Ga", 0.267, 0.281, 0.4279], ["Ga", 0.0275, 0.5251, 0.427], ["Ga", 0.2266, 0.7362, 0.4331], ["Ga", 0.5021, 0.0155, 0.4463], ["Ga", 0.7295, 0.2157, 0.4416], ["Ga", 0.4894, 0.5107, 0.4291], ["Ga", 0.7864, 0.7842, 0.4353], ["As", 0.1293, 0.3826, 0.3839], ["As", 0.38, 0.1248, 0.3941], ["As", 0.1227, 0.8863, 0.3934], ["As", 0.3702, 0.6371, 0.3869], ["As", 0.6303, 0.3761, 0.3966], ["As", 0.8614, 0.13, 0.3883], ["As", 0.6274, 0.8842, 0.3946], ["As", 0.8802, 0.6352, 0.3898], ["Ga", 0.9968, 0.2499, 0.3462], ["Ga", 0.2532, 0.0028, 0.3485], ["Ga", 0.0052, 0.7561, 0.3468], ["Ga", 0.2556, 0.5059, 0.3433], ["Ga", 0.5042, 0.2526, 0.3494], ["Ga", 0.7452, 0.9967, 0.3467], ["Ga", 0.5089, 0.7603, 0.3481], ["Ga", 0.7529, 0.5013, 0.349], ["As", 0.125, 0.125, 0.3032], ["As", 0.375, 0.375, 0.3032], ["As", 0.125, 0.625, 0.3032], ["As", 0.375, 0.875, 0.3032], ["As", 0.625, 0.125, 0.3032], ["As", 0.875, 0.375, 0.3032], ["As", 0.625, 0.625, 0.3032], ["As", 0.875, 0.875, 0.3032], ["Ga", 0.0, 0.0, 0.2599], ["Ga", 0.25, 0.25, 0.2599], ["Ga", 0.0, 0.5, 0.2599], ["Ga", 0.25, 0.75, 0.2599], ["Ga", 0.5, 0.0, 0.2599], ["Ga", 0.75, 0.25, 0.2599], ["Ga", 0.5, 0.5, 0.2599], ["Ga", 0.75, 0.75, 0.2599], ["As", 0.125, 0.375, 0.2166], ["As", 0.375, 0.125, 0.2166], ["As", 0.125, 0.875, 0.2166], ["As", 0.375, 0.625, 0.2166], ["As", 0.625, 0.375, 0.2166], ["As", 0.875, 0.125, 0.2166], ["As", 0.625, 0.875, 0.2166], ["As", 0.875, 0.625, 0.2166], ["Ga", 0.0, 0.25, 0.1733], ["Ga", 0.25, 0.0, 0.1733], ["Ga", 0.0, 0.75, 0.1733], ["Ga", 0.25, 0.5, 0.1733], ["Ga", 0.5, 0.25, 0.1733], ["Ga", 0.75, 0.0, 0.1733], ["Ga", 0.5, 0.75, 0.1733], ["Ga", 0.75, 0.5, 0.1733], ["As", 0.125, 0.125, 0.13], ["As", 0.375, 0.375, 0.13], ["As", 0.125, 0.625, 0.13], ["As", 0.375, 0.875, 0.13], ["As", 0.625, 0.125, 0.13], ["As", 0.875, 0.375, 0.13], ["As", 0.625, 0.625, 0.13], ["As", 0.875, 0.875, 0.13], ["Ga", 0.9996, 0.0034, 0.0846], ["Ga", 0.2416, 0.2617, 0.0851], ["Ga", 0.9989, 0.5003, 0.0852], ["Ga", 0.2489, 0.7535, 0.0859], ["Ga", 0.4972, 0.0027, 0.0906], ["Ga", 0.7538, 0.2504, 0.0843], ["Ga", 0.501, 0.4982, 0.0852], ["Ga", 0.7532, 0.7466, 0.087], ["As", 0.1214, 0.3861, 0.0353], ["As", 0.3743, 0.1296, 0.0487], ["As", 0.1303, 0.8847, 0.0404], ["As", 0.3726, 0.6284, 0.0425], ["As", 0.6342, 0.3821, 0.0411], ["As", 0.8799, 0.1256, 0.0375], ["As", 0.6219, 0.8793, 0.0507], ["As", 0.871, 0.6179, 0.0424], ["Ga", 0.9925, 0.262, 0.9899], ["Ga", 0.2838, 0.9984, 0.0008], ["Ga", 0.9982, 0.7501, 0.0039], ["Ga", 0.2216, 0.551, 0.9948], ["Ga", 0.5206, 0.2263, 0.0082], ["Ga", 0.722, 0.0093, 0.0039], ["Ga", 0.4998, 0.762, 0.0045], ["Ga", 0.7716, 0.4804, 0.9873], ["O", 0.4161, 0.9053, 0.9845], ["O", 0.973, 0.2641, 0.7652], ["Ta", 0.105, 0.1495, 0.6567], ["Ta", 0.7806, 0.3125, 0.9128], ["O", 0.2255, 0.2451, 0.7941], ["Ta", 0.7666, 0.4464, 0.8072], ["Ta", 0.4506, 0.5282, 0.7723], ["O", 0.7649, 0.7992, 0.5528], ["O", 0.8664, 0.3512, 0.9697], ["O", 0.9657, 0.2877, 0.5432], ["Ta", 0.6413, 0.8844, 0.5812], ["Ta", 0.4088, 0.8862, 0.6642], ["O", 0.7469, 0.2914, 0.782], ["Ta", 0.247, 0.6707, 0.6336], ["O", 0.3297, 0.8569, 0.7208], ["O", 0.5067, 0.9022, 0.6171], ["Ta", 0.1078, 0.172, 0.7626], ["O", 0.9511, 0.1868, 0.6425], ["O", 0.0365, 0.5641, 0.8964], ["O", 0.4982, 0.0015, 0.9065], ["O", 0.1015, 0.0363, 0.7937], ["O", 0.3059, 0.6245, 0.766], ["O", 0.1094, 0.6683, 0.9728], ["O", 0.7153, 0.7715, 0.888], ["O", 0.0895, 0.5954, 0.6294], ["O", 0.5326, 0.7729, 0.5479], ["Ta", 0.2899, 0.3292, 0.842], ["O", 0.774, 0.6831, 0.48], ["O", 0.4077, 0.4034, 0.8051], ["O", 0.644, 0.7219, 0.9803], ["Ta", 0.7637, 0.7463, 0.9431], ["Ta", 0.3092, 0.4118, 0.5076], ["O", 0.676, 0.6673, 0.715], ["O", 0.7104, 0.0314, 0.8633], ["O", 0.4779, 0.8635, 0.4694], ["O", 0.3307, 0.5333, 0.6192], ["O", 0.2822, 0.0437, 0.9445], ["Ta", 0.3942, 0.8788, 0.9253], ["Ta", 0.7913, 0.3286, 0.5406], ["O", 0.9161, 0.8998, 0.8198], ["O", 0.2331, 0.192, 0.6249], ["O", 0.9303, 0.4473, 0.8226], ["O", 0.2104, 0.6997, 0.573], ["O", 0.7795, 0.2819, 0.5958], ["O", 0.1665, 0.1967, 0.7085], ["O", 0.6166, 0.1208, 0.9791], ["Ta", 0.8243, 0.2018, 0.7407], ["O", 0.5034, 0.6587, 0.8023], ["O", 0.4121, 0.4887, 0.716], ["O", 0.2702, 0.646, 0.8747], ["O", 0.4317, 0.7242, 0.9501], ["O", 0.1361, 0.6149, 0.457], ["Ta", 0.0395, 0.4309, 0.864], ["O", 0.7639, 0.0673, 0.7745], ["O", 0.0016, 0.6773, 0.5238], ["O", 0.7485, 0.014, 0.6095], ["O", 0.615, 0.1256, 0.4667], ["Ta", 0.606, 0.7033, 0.8469], ["O", 0.4116, 0.0862, 0.4914], ["O", 0.7219, 0.6011, 0.8263], ["O", 0.3528, 0.5729, 0.5175], ["O", 0.6009, 0.2322, 0.9031], ["O", 0.6655, 0.4004, 0.9456], ["O", 0.829, 0.2574, 0.4854], ["O", 0.2365, 0.8343, 0.9214], ["O", 0.6146, 0.4959, 0.6648], ["Ta", 0.978, 0.9193, 0.7003], ["O", 0.3671, 0.4084, 0.4517], ["O", 0.42, 0.3438, 0.6488], ["O", 0.862, 0.6226, 0.5912], ["O", 0.4114, 0.3115, 0.5309], ["O", 0.7335, 0.3778, 0.8605], ["Ta", 0.4526, 0.51, 0.6621], ["Ta", 0.5009, 0.3631, 0.9259], ["O", 0.8033, 0.153, 0.9222], ["O", 0.6034, 0.0138, 0.546], ["O", 0.7884, 0.4916, 0.5332], ["Ta", 0.4186, 0.1853, 0.633], ["O", 0.1247, 0.0215, 0.8748], ["O", 0.9044, 0.8128, 0.9638], ["O", 0.9808, 0.4159, 0.4645], ["O", 0.1786, 0.8127, 0.7998], ["O", 0.1841, 0.4567, 0.8334], ["O", 0.6383, 0.2757, 0.5296], ["Ta", 0.5167, 0.1515, 0.5271], ["O", 0.2744, 0.759, 0.49], ["O", 0.3859, 0.415, 0.8858], ["O", 0.5911, 0.1814, 0.6396], ["O", 0.3262, 0.1896, 0.8758], ["O", 0.7668, 0.1178, 0.6925], ["O", 0.1605, 0.4756, 0.5311], ["O", 0.6141, 0.477, 0.7604], ["Ta", 0.1695, 0.641, 0.5225], ["O", 0.9719, 0.0754, 0.7259], ["O", 0.5312, 0.6189, 0.4693], ["Ta", 0.4082, 0.6058, 0.9078], ["O", 0.5514, 0.5705, 0.8793], ["O", 0.6518, 0.8425, 0.8094], ["Ta", 0.2264, 0.7513, 0.7425], ["O", 0.8358, 0.5169, 0.7574], ["Ta", 0.6903, 0.8088, 0.6893], ["O", 0.1934, 0.2933, 0.482], ["O", 0.0269, 0.1234, 0.4669], ["Ta", 0.736, 0.4977, 0.7127], ["O", 0.198, 0.6729, 0.6919], ["Ta", 0.7566, 0.1562, 0.6359], ["Ta", 0.7612, 0.9591, 0.8165], ["O", 0.7813, 0.3351, 0.7057], ["Ta", 0.1489, 0.6847, 0.9119], ["O", 0.4346, 0.1418, 0.5791], ["Ta", 0.0809, 0.9013, 0.8331], ["O", 0.9364, 0.3392, 0.8958], ["O", 0.1409, 0.2883, 0.8758], ["O", 0.46, 0.7772, 0.8805], ["O", 0.4748, 0.508, 0.952], ["O", 0.2722, 0.839, 0.6351], ["Ta", 0.0162, 0.2738, 0.4894], ["O", 0.8181, 0.8855, 0.7155], ["O", 0.0604, 0.7874, 0.8748], ["O", 0.8855, 0.8919, 0.4572], ["O", 0.8084, 0.5888, 0.9454], ["O", 0.5532, 0.8878, 0.6993], ["O", 0.8602, 0.5583, 0.6767], ["O", 0.7009, 0.7914, 0.6332], ["Ta", 0.6481, 0.0688, 0.9186], ["Ta", 0.4518, 0.7313, 0.5004], ["O", 0.9494, 0.8066, 0.6549], ["O", 0.4205, 0.687, 0.6616], ["O", 0.7138, 0.9401, 0.9504], ["Ta", 0.837, 0.6607, 0.5314], ["O", 0.3854, 0.0531, 0.6676], ["O", 0.0653, 0.8283, 0.7335], ["O", 0.2581, 0.5551, 0.9397], ["O", 0.0929, 0.9875, 0.6616], ["Ta", 0.9389, 0.6486, 0.6387], ["O", 0.4265, 0.2738, 0.9639], ["O", 0.0884, 0.1911, 0.9502], ["Ta", 0.1884, 0.1389, 0.9078]]}, "structure_after_r2scan": {"lattice_angstrom": [[11.336, 0.0, 0.0], [0.0, 11.336, 0.0], [0.0, 0.0, 32.713]], "sites_fractional": [["Ga", 0.9672, 0.9969, 0.4333], ["Ga", 0.2611, 0.2729, 0.4278], ["Ga", 0.0206, 0.5158, 0.4271], ["Ga", 0.2161, 0.7316, 0.4352], ["Ga", 0.4938, 0.0097, 0.4459], ["Ga", 0.7209, 0.2104, 0.443], ["Ga", 0.4835, 0.5053, 0.4295], ["Ga", 0.7829, 0.7767, 0.4358], ["As", 0.1276, 0.3791, 0.3838], ["As", 0.3762, 0.1214, 0.3932], ["As", 0.1193, 0.8832, 0.3939], ["As", 0.3642, 0.6356, 0.3885], ["As", 0.6268, 0.3729, 0.3973], ["As", 0.8568, 0.1279, 0.3893], ["As", 0.6247, 0.8804, 0.3959], ["As", 0.8766, 0.6302, 0.39], ["Ga", 0.9937, 0.2468, 0.3467], ["Ga", 0.2501, 0.9999, 0.3481], ["Ga", 0.0022, 0.7531, 0.3472], ["Ga", 0.2539, 0.5044, 0.3437], ["Ga", 0.502, 0.2514, 0.3493], ["Ga", 0.7426, 0.994, 0.3471], ["Ga", 0.5057, 0.7578, 0.3488], ["Ga", 0.7494, 0.4984, 0.349], ["As", 0.125, 0.125, 0.3032], ["As", 0.375, 0.375, 0.3032], ["As", 0.125, 0.625, 0.3032], ["As", 0.375, 0.875, 0.3032], ["As", 0.625, 0.125, 0.3032], ["As", 0.875, 0.375, 0.3032], ["As", 0.625, 0.625, 0.3032], ["As", 0.875, 0.875, 0.3032], ["Ga", 0.0, 0.0, 0.2599], ["Ga", 0.25, 0.25, 0.2599], ["Ga", 0.0, 0.5, 0.2599], ["Ga", 0.25, 0.75, 0.2599], ["Ga", 0.5, 0.0, 0.2599], ["Ga", 0.75, 0.25, 0.2599], ["Ga", 0.5, 0.5, 0.2599], ["Ga", 0.75, 0.75, 0.2599], ["As", 0.125, 0.375, 0.2166], ["As", 0.375, 0.125, 0.2166], ["As", 0.125, 0.875, 0.2166], ["As", 0.375, 0.625, 0.2166], ["As", 0.625, 0.375, 0.2166], ["As", 0.875, 0.125, 0.2166], ["As", 0.625, 0.875, 0.2166], ["As", 0.875, 0.625, 0.2166], ["Ga", 0.0, 0.25, 0.1733], ["Ga", 0.25, 0.0, 0.1733], ["Ga", 0.0, 0.75, 0.1733], ["Ga", 0.25, 0.5, 0.1733], ["Ga", 0.5, 0.25, 0.1733], ["Ga", 0.75, 0.0, 0.1733], ["Ga", 0.5, 0.75, 0.1733], ["Ga", 0.75, 0.5, 0.1733], ["As", 0.125, 0.125, 0.13], ["As", 0.375, 0.375, 0.13], ["As", 0.125, 0.625, 0.13], ["As", 0.375, 0.875, 0.13], ["As", 0.625, 0.125, 0.13], ["As", 0.875, 0.375, 0.13], ["As", 0.625, 0.625, 0.13], ["As", 0.875, 0.875, 0.13], ["Ga", 0.0021, 0.9998, 0.0847], ["Ga", 0.2448, 0.2572, 0.0849], ["Ga", 0.0017, 0.4968, 0.0854], ["Ga", 0.2501, 0.7511, 0.0861], ["Ga", 0.5009, 0.9988, 0.0897], ["Ga", 0.7551, 0.2469, 0.084], ["Ga", 0.5036, 0.494, 0.0849], ["Ga", 0.7576, 0.7414, 0.087], ["As", 0.122, 0.3775, 0.0353], ["As", 0.3766, 0.1231, 0.0468], ["As", 0.1312, 0.8793, 0.0396], ["As", 0.3715, 0.6208, 0.0432], ["As", 0.6331, 0.3713, 0.0384], ["As", 0.878, 0.1167, 0.0374], ["As", 0.6246, 0.871, 0.0497], ["As", 0.8708, 0.6085, 0.0419], ["Ga", 0.995, 0.2466, 0.9906], ["Ga", 0.2859, 0.9891, 0.9994], ["Ga", 0.9996, 0.741, 0.0039], ["Ga", 0.2235, 0.5386, 0.9955], ["Ga", 0.5241, 0.2108, 0.0043], ["Ga", 0.7257, 0.9953, 0.0016], ["Ga", 0.5011, 0.7503, 0.0051], ["Ga", 0.7729, 0.4592, 0.9853], ["O", 0.4152, 0.8905, 0.9832], ["O", 0.9224, 0.2425, 0.7707], ["Ta", 0.0776, 0.117, 0.6613], ["Ta", 0.7901, 0.2849, 0.9104], ["O", 0.1796, 0.2403, 0.7981], ["Ta", 0.7846, 0.4121, 0.8041], ["Ta", 0.43, 0.5024, 0.7695], ["O", 0.748, 0.796, 0.5523], ["O", 0.8727, 0.333, 0.9659], ["O", 0.9529, 0.2811, 0.545], ["Ta", 0.6251, 0.8795, 0.5803], ["Ta", 0.395, 0.8573, 0.6643], ["O", 0.7057, 0.2803, 0.7761], ["Ta", 0.2066, 0.6566, 0.6375], ["O", 0.3105, 0.8422, 0.722], ["O", 0.486, 0.8806, 0.6167], ["Ta", 0.0681, 0.1618, 0.7671], ["O", 0.9286, 0.1621, 0.6458], ["O", 0.035, 0.5472, 0.8983], ["O", 0.4987, 0.9788, 0.9046], ["O", 0.0791, 0.0225, 0.7954], ["O", 0.2988, 0.6152, 0.7667], ["O", 0.1155, 0.6608, 0.9731], ["O", 0.7206, 0.7344, 0.8857], ["O", 0.0371, 0.6159, 0.6351], ["O", 0.5179, 0.7646, 0.5476], ["Ta", 0.2888, 0.3077, 0.8414], ["O", 0.7678, 0.676, 0.4812], ["O", 0.3986, 0.3648, 0.799], ["O", 0.6394, 0.7086, 0.9773], ["Ta", 0.7649, 0.7289, 0.9422], ["Ta", 0.2984, 0.4025, 0.5069], ["O", 0.7202, 0.6363, 0.691], ["O", 0.7055, 0.9915, 0.8606], ["O", 0.4618, 0.8571, 0.4689], ["O", 0.268, 0.5046, 0.6269], ["O", 0.2836, 0.0302, 0.9428], ["Ta", 0.3957, 0.8583, 0.9247], ["Ta", 0.7796, 0.3182, 0.5437], ["O", 0.903, 0.8794, 0.8191], ["O", 0.2093, 0.1461, 0.6296], ["O", 0.9435, 0.437, 0.8206], ["O", 0.1892, 0.6797, 0.576], ["O", 0.763, 0.2738, 0.5992], ["O", 0.1271, 0.1772, 0.7129], ["O", 0.6213, 0.1034, 0.976], ["Ta", 0.7827, 0.1662, 0.7412], ["O", 0.4892, 0.6082, 0.8091], ["O", 0.3614, 0.4586, 0.7148], ["O", 0.2692, 0.627, 0.8762], ["O", 0.4205, 0.7034, 0.9519], ["O", 0.123, 0.6102, 0.4582], ["Ta", 0.0476, 0.4172, 0.8655], ["O", 0.7142, 0.0496, 0.7764], ["O", 0.9851, 0.6636, 0.5277], ["O", 0.7267, 0.0193, 0.6047], ["O", 0.6048, 0.1202, 0.4671], ["Ta", 0.607, 0.6613, 0.8476], ["O", 0.3984, 0.0862, 0.4894], ["O", 0.7159, 0.5555, 0.8221], ["O", 0.3378, 0.5653, 0.5172], ["O", 0.6087, 0.2092, 0.9003], ["O", 0.6742, 0.3814, 0.941], ["O", 0.8177, 0.2492, 0.4878], ["O", 0.2378, 0.8223, 0.9174], ["O", 0.574, 0.4668, 0.6624], ["Ta", 0.9442, 0.8949, 0.713], ["O", 0.3624, 0.3993, 0.4521], ["O", 0.3849, 0.3156, 0.646], ["O", 0.8191, 0.6241, 0.5959], ["O", 0.3978, 0.3042, 0.5329], ["O", 0.7488, 0.339, 0.8559], ["Ta", 0.4074, 0.4817, 0.6622], ["Ta", 0.5105, 0.3467, 0.9223], ["O", 0.809, 0.1248, 0.9189], ["O", 0.5814, 0.005, 0.5446], ["O", 0.777, 0.482, 0.5357], ["Ta", 0.3957, 0.1562, 0.6332], ["O", 0.1063, 0.0093, 0.8763], ["O", 0.9049, 0.7977, 0.9629], ["O", 0.9692, 0.402, 0.4625], ["O", 0.1767, 0.8075, 0.8046], ["O", 0.1886, 0.4434, 0.8346], ["O", 0.6262, 0.2646, 0.5314], ["Ta", 0.5005, 0.1458, 0.5271], ["O", 0.2586, 0.7533, 0.4928], ["O", 0.3917, 0.39, 0.8823], ["O", 0.5669, 0.1633, 0.6419], ["O", 0.3134, 0.1578, 0.8678], ["O", 0.7438, 0.0646, 0.6921], ["O", 0.1467, 0.4647, 0.5294], ["O", 0.5771, 0.4831, 0.7437], ["Ta", 0.1549, 0.6304, 0.5235], ["O", 0.9307, 0.0563, 0.7344], ["O", 0.5217, 0.6113, 0.4708], ["Ta", 0.407, 0.5848, 0.9099], ["O", 0.5574, 0.5384, 0.885], ["O", 0.639, 0.7992, 0.8097], ["Ta", 0.2108, 0.7401, 0.7461], ["O", 0.8078, 0.4747, 0.7484], ["Ta", 0.6942, 0.7975, 0.6897], ["O", 0.184, 0.2855, 0.4813], ["O", 0.0175, 0.1163, 0.4687], ["Ta", 0.7085, 0.4528, 0.7024], ["O", 0.169, 0.6625, 0.6967], ["Ta", 0.7339, 0.1459, 0.6388], ["Ta", 0.7436, 0.9224, 0.8116], ["O", 0.7368, 0.2834, 0.6971], ["Ta", 0.1484, 0.671, 0.9126], ["O", 0.4123, 0.1244, 0.5786], ["Ta", 0.0668, 0.8869, 0.8357], ["O", 0.945, 0.3078, 0.8906], ["O", 0.1607, 0.2913, 0.8861], ["O", 0.4665, 0.7459, 0.8824], ["O", 0.4692, 0.4809, 0.9532], ["O", 0.2496, 0.8218, 0.6383], ["Ta", 0.0047, 0.266, 0.4908], ["O", 0.7874, 0.8575, 0.7364], ["O", 0.0508, 0.7698, 0.8768], ["O", 0.8827, 0.8836, 0.4573], ["O", 0.8123, 0.5731, 0.9468], ["O", 0.5375, 0.8247, 0.6992], ["O", 0.8433, 0.4728, 0.6652], ["O", 0.6914, 0.8158, 0.6336], ["Ta", 0.6502, 0.0458, 0.9151], ["Ta", 0.4381, 0.7247, 0.5001], ["O", 0.8887, 0.7853, 0.6717], ["O", 0.3879, 0.6593, 0.6596], ["O", 0.715, 0.9202, 0.9483], ["Ta", 0.8205, 0.6515, 0.5333], ["O", 0.3787, 0.024, 0.6704], ["O", 0.0418, 0.8067, 0.7435], ["O", 0.2555, 0.5352, 0.9401], ["O", 0.0544, 0.9571, 0.6721], ["Ta", 0.8791, 0.6247, 0.6465], ["O", 0.435, 0.2494, 0.9579], ["O", 0.0863, 0.1687, 0.9517], ["Ta", 0.1839, 0.1226, 0.9081]]}, "definitions": "The barrier for holes is the channel's valence edge less the insulator's, and that for electrons is the insulator's conduction edge less the channel's. By our own rule, the glass's valence edge passes over one filled level for every 20 anions, which in oxides usually puts it 0.2 to 0.7 eV under the highest, and with nitrogen can put it further. Its conduction edge passes over up to as many empty levels that are spread over fewer than ten atoms.", "run_times": ["r²SCAN and HSE06 on the channel's crystal in our DFT code (8 atoms): 46 s on 16 vCPUs (Intel Xeon).", "melt, quench and vibrations of the glass with PET-MAD, 6 runs (98 atoms): 900 to 1,981 s each on 4 vCPUs (AMD EPYC, Intel Xeon).", "r²SCAN relaxation of the glass in our DFT code, 6 runs (98 atoms): 135 to 507 s each on 16 vCPUs (AMD EPYC, Intel Xeon).", "levels of the glass in our DFT code, once with HSE06 and twice with dielectric-dependent PBE0, 6 runs (98 atoms): 205 to 414 s each on 16 vCPUs (AMD EPYC).", "melt and quench of the insulator on the channel with PET-MAD, 10 runs (226 atoms): 591 to 1,848 s each on 16 vCPUs (AMD EPYC, Intel Xeon).", "r²SCAN relaxation of the stack in our DFT code, 10 runs (226 atoms): 220 to 1,023 s each on 16 vCPUs (AMD EPYC, Intel Xeon)."]}